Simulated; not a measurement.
{"formula": "MnNi4Zn3", "space_group": "R-3m", "property": "magnetic ground state among collinear orders", "method": {"name": "r²SCAN", "program": "dft", "known_error": "On metals of V to Ni other than oxides and halides in our tests, it told rightly whether a magnet has a net moment or is an antiferromagnet in 82 of 96, made strong magnets' net moments 14% too large on average, and gave moments to 13 of 22 that have no magnetic order."}, "notes": ["The moments are spins alone, and a site's is that within a sphere whose radius is about 0.4 of its atom's shortest bond.", "A label such as Ni1 counts that element's sites, in the structure's order.", "The polarisation is averaged over about 0.1 eV.", "Moments that are too large can reverse the polarisation's sign, as they do in iron.", "In our tests r²SCAN made most magnetic metals' net moments too large, a few by over half. A weak moment can be several times too large, and even a large one may not be real."], "caution": "Some of these results are doubtful; see the notes after them.", "structure": {"cell": {"a": 4.051, "c": 19.843}, "sites": [["Mn", "3a", 0, 0, 0], ["Ni", "6c", 0, 0, 0.1257], ["Ni", "6c", 0, 0, 0.376], ["Zn", "3b", 0, 0, 0.5], ["Zn", "6c", 0, 0, 0.251]], "relaxed_in": "r²SCAN", "starting_structure": "a calculated one from the Alexandria database"}, "values": {"magnetic_order": "ferromagnetic", "kind_of_order_is_decided_in_this_method": true, "net_moment_μB_per_formula_unit": 5.4, "magnetisation_T": 0.67, "site_moments_μB": {"Mn": 3.66, "Ni1": 0.4, "Ni2": 0.56}, "spin_polarisation_at_fermi_level_percent": 22, "list_of_orders": [{"order": "parallel spins", "energy_meV_per_magnetic_atom": 0}, {"order": "spins opposed in none of the Mn–Mn pairs at 4.05 Å and 1/4 at 7.02 Å", "energy_meV_per_magnetic_atom": 10.4}, {"order": "spins opposed in none of the Mn–Mn pairs at 4.05 Å and half at 7.02 Å", "energy_meV_per_magnetic_atom": 18.5}, {"order": "spins opposed in 2/3 of the Mn–Mn pairs at 4.05 Å and half at 7.02 Å", "energy_meV_per_magnetic_atom": 55}]}, "ground_state": {"method": "r²SCAN", "program": "dft", "energy_above_hull_meV_per_atom": 16}, "notes_on_the_results": {"notes": ["By their coarse meshes of k-points, the list's energies can be several meV off.", "This is the lowest state found from eight collinear starts. The list's distances and energies, per magnetic atom, are from rougher runs with fewer k-points, on the structure relaxed from parallel spins. With the full k-points, and relaxed only where that promised a gain, the best other state of short period lies 28 meV per magnetic atom higher. An order that turns over less often, as with two layers up and two down, lies closer to parallel spins, at +10.4 meV per magnetic atom in the rougher runs, but isn't counted as the best other state. The list leaves out further states, from +60 up. The atoms that count as magnetic here are all of the Mn and half of the Ni."]}}